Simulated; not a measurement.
{"formula": "Mo3B2", "space_group": "P4/mbm", "property": "shifts of the vibrations at Γ with pressure", "method": {"name": "harmonic modes at Γ, from force constants by perturbation theory in r²SCAN, in cells with 2% less and more volume, with the shape and atoms relaxed", "program": "The DFT code, with our own scripts for the modes and their slopes", "known_error": "In our only test on a metal, Sb, the slope was nearly twice the measured one, while in 14 insulators without moments, half of 62 measured slopes, all under 10 cm⁻¹ per GPa, were met within 0.4."}, "notes": ["A Grüneisen parameter is −d ln ν/d ln V, and a slope is that times the frequency over the bulk modulus, both at zero pressure and 0 K.", "In our tests, two codes' Grüneisen parameters differed by up to 0.15 for lines above 170 cm⁻¹, and mostly by up to 0.4 for those from 90 to 150, and none under 90 was compared. For a line near 90 cm⁻¹ that pressure softens fast, they were −5.9 and −4.4.", "The k-points can move a metal's low modes far: in our tests a denser mesh raised one by half in one metal, and made a large imaginary one real in another."], "caution": "Some of these results are doubtful; see the notes after them.", "values": {"highest_mode_slope_cm-1_per_GPa": 3.7, "highest_mode_gruneisen_parameter": 1.85, "least_gruneisen_parameter_of_modes_from_50_cm-1": 1.5, "modes": [{"frequency_cm-1": 148, "symmetry": "B1u", "allowed_in": "neither Raman nor infrared", "gruneisen_parameter": 3.4, "slope_cm-1_per_GPa": 1.6, "kinetic_energy_and_motion": "Mo 99%"}, {"frequency_cm-1": 181, "symmetry": "A1g", "allowed_in": "Raman", "gruneisen_parameter": 1.72, "slope_cm-1_per_GPa": 1.0, "kinetic_energy_and_motion": "Mo 96%"}, {"frequency_cm-1": 183, "symmetry": "Eu", "allowed_in": "infrared", "gruneisen_parameter": 1.81, "slope_cm-1_per_GPa": 1.1, "kinetic_energy_and_motion": "Mo 98%"}, {"frequency_cm-1": 184, "symmetry": "B1g", "allowed_in": "Raman", "gruneisen_parameter": 1.8, "slope_cm-1_per_GPa": 1.1, "kinetic_energy_and_motion": "Mo 99%"}, {"frequency_cm-1": 190, "symmetry": "Eg", "allowed_in": "Raman", "gruneisen_parameter": 2.09, "slope_cm-1_per_GPa": 1.3, "kinetic_energy_and_motion": "Mo 99%"}, {"frequency_cm-1": 194, "symmetry": "A2u", "allowed_in": "infrared", "gruneisen_parameter": 2.32, "slope_cm-1_per_GPa": 1.4, "kinetic_energy_and_motion": "Mo 98%"}, {"frequency_cm-1": 199, "symmetry": "B2g", "allowed_in": "Raman", "gruneisen_parameter": 2.59, "slope_cm-1_per_GPa": 1.6, "kinetic_energy_and_motion": "Mo 100%"}, {"frequency_cm-1": 201, "symmetry": "A1u", "allowed_in": "neither Raman nor infrared", "gruneisen_parameter": 1.59, "slope_cm-1_per_GPa": 1.0, "kinetic_energy_and_motion": "Mo 100%"}, {"frequency_cm-1": 232, "symmetry": "Eu", "allowed_in": "infrared", "gruneisen_parameter": 1.93, "slope_cm-1_per_GPa": 1.4, "kinetic_energy_and_motion": "Mo 97%"}, {"frequency_cm-1": 245, "symmetry": "A2g", "allowed_in": "neither Raman nor infrared", "gruneisen_parameter": 1.5, "slope_cm-1_per_GPa": 1.2, "kinetic_energy_and_motion": "Mo 98%"}, {"frequency_cm-1": 253, "symmetry": "Eu", "allowed_in": "infrared", "gruneisen_parameter": 2.13, "slope_cm-1_per_GPa": 1.7, "kinetic_energy_and_motion": "Mo 98%"}, {"frequency_cm-1": 475, "symmetry": "Eu", "allowed_in": "infrared", "gruneisen_parameter": 1.85, "slope_cm-1_per_GPa": 2.8, "kinetic_energy_and_motion": "B 93%; shifts B₂ groups"}, {"frequency_cm-1": 485, "symmetry": "Eg", "allowed_in": "Raman", "gruneisen_parameter": 1.8, "slope_cm-1_per_GPa": 2.8, "kinetic_energy_and_motion": "B 99%; turns B₂ groups"}, {"frequency_cm-1": 490, "symmetry": "A2u", "allowed_in": "infrared", "gruneisen_parameter": 1.89, "slope_cm-1_per_GPa": 3.0, "kinetic_energy_and_motion": "B 91%; shifts B₂ groups"}, {"frequency_cm-1": 515, "symmetry": "B1u", "allowed_in": "neither Raman nor infrared", "gruneisen_parameter": 1.72, "slope_cm-1_per_GPa": 2.8, "kinetic_energy_and_motion": "B 99%; shifts B₂ groups"}, {"frequency_cm-1": 537, "symmetry": "A1g", "allowed_in": "Raman", "gruneisen_parameter": 2.23, "slope_cm-1_per_GPa": 3.8, "kinetic_energy_and_motion": "B 96%; stretches B–B"}, {"frequency_cm-1": 565, "symmetry": "Eu", "allowed_in": "infrared", "gruneisen_parameter": 1.65, "slope_cm-1_per_GPa": 3.0, "kinetic_energy_and_motion": "B 94%; shifts B₂ groups"}, {"frequency_cm-1": 571, "symmetry": "B1g", "allowed_in": "Raman", "gruneisen_parameter": 1.6, "slope_cm-1_per_GPa": 2.9, "kinetic_energy_and_motion": "B 99%; turns B₂ groups"}, {"frequency_cm-1": 574, "symmetry": "A2g", "allowed_in": "neither Raman nor infrared", "gruneisen_parameter": 1.61, "slope_cm-1_per_GPa": 2.9, "kinetic_energy_and_motion": "B 98%; turns B₂ groups"}, {"frequency_cm-1": 622, "symmetry": "B2g", "allowed_in": "Raman", "gruneisen_parameter": 1.85, "slope_cm-1_per_GPa": 3.7, "kinetic_energy_and_motion": "B 100%; stretches B–B"}], "bulk_modulus_GPa": 314, "percent_change_of_axes_for_1_percent_of_volume": {"a": 0.33, "c": 0.34}}, "structure": {"cell": {"a": 6.01, "c": 3.145}, "sites": [["Mo", "2a", 0, 0, 0], ["Mo", "4h", 0.1729, 0.6729, 0.5], ["B", "4g", 0.3877, 0.8877, 0]], "relaxed_in": "r²SCAN", "starting_structure": "a calculated one from the Materials Project"}, "ground_state": {"method": "r²SCAN", "program": "dft", "energy_above_hull_meV_per_atom": 21, "magnetic_order": "none"}, "notes_on_the_results": {"notes": ["If it's really a metal, free electrons largely hide the infrared lines.", "A separate calculation of its harmonic spectrum, by frozen waves, found no imaginary mode at its own wavevectors."]}, "run_times": {"this_property": ["r²SCAN relaxation in a fixed cell, 5 runs (10 atoms, 704 k-points): from 6 s (1 step) to 16 s (3 steps) on 16 vCPUs (AMD EPYC), summing to 47 s.", "r²SCAN DFPT Γ-point phonons with their ground state, 3 runs (10 atoms, 704 k-points): 4.0 to 4.4 min each on 16 vCPUs (AMD EPYC), summing to 13 min.", "Together these used 3.6 vCPU-hours."]}}